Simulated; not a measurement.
{"formula": "Yb3Co2H12", "space_group": "P-3m1", "property": "relaxed structure and formation energy", "method": {"name": "r²SCAN", "program": "dft", "known_error": "On magnetic metals in our tests, it missed measured formation enthalpies by 0.08 eV per atom and volumes by 2% on average. Its competing phases and elements may have used any of our builds. Put on one zero, their energies agreed within 0.13 meV per atom in nine of ten, but about one magnetic run in fifty ended in another state."}, "notes": ["A learned potential took the relaxation's first steps, and DFT finished it. No distortion of lower symmetry was looked for, except any that an order of spins or orbitals brings, so the crystal may be unstable against one.", "The hull is built from a list of measured and predicted phases of these elements, in the same method. Most of those were relaxed by a learned potential and then loosely by DFT, which in a few left the potential's cell as it was.", "In our tests the cohesive energies of 22 transition metals missed by 0.4 eV per atom on average, and a compound carries its elements' errors in proportion.", "The formation energy leaves out zero-point energy, which matters with so much hydrogen.", "A label such as Yb1 counts that element's sites, in the structure's order.", "The formation energy is relative to fcc Yb, ferromagnetic fcc Co (lower in r²SCAN than its usual form) and H₂ molecules.", "Our list of phases has no other structure of this formula, so none was compared.", "r²SCAN binds trivalent Yb too weakly, by about 0.6 eV for each Yb atom beyond its usual error, and divalent YbCl₂ by 0.4, in our tests against measurement."], "caution": "Some of these results are doubtful; see the notes after them.", "structure": {"cell": {"a": 4.661, "c": 7.828}, "sites": [["Yb", "1a", 0, 0, 0], ["Yb", "2d", "1/3", "2/3", 0.3622], ["Co", "2d", "1/3", "2/3", 0.7477], ["H", "6i", 0.1774, 0.8226, 0.6324], ["H", "6i", 0.4877, 0.5123, 0.8639]], "relaxed_in": "r²SCAN", "before_relaxation": {"source": "a guess, made by putting other elements into another crystal's structure, and relaxing or resizing it with learned potentials", "space_group": "P-3m1", "cell": {"a": 4.645, "c": 7.749}, "sites": [["Yb", "1a", 0, 0, 0], ["Yb", "2d", "1/3", "2/3", 0.3595], ["Co", "2d", "1/3", "2/3", 0.747], ["H", "6i", 0.1771, 0.8229, 0.6296], ["H", "6i", 0.4884, 0.5116, 0.8653]]}}, "values": {"formation_energy_eV_per_atom": -0.514, "energy_above_hull_meV_per_atom": 0, "cohesive_energy_eV_per_atom": 3.08, "band_gap_eV": 0.0, "states_at_fermi_level_per_eV_per_atom": 0.52, "unenhanced_sommerfeld_coefficient_mJ_per_K2_per_mol_of_atoms": 1.23, "density_g_per_cm3": 7.32, "volume_Å3_per_atom": 8.66, "magnetic_order": "ferrimagnetic", "kind_of_order_is_decided_in_this_method": false, "net_moment_μB_per_formula_unit": 0.02, "formation_energy_with_spin_orbit_eV_per_atom": -0.515, "band_gap_with_spin_orbit_eV": 0.0, "states_at_fermi_level_with_spin_orbit_per_eV_per_atom": null, "dimensions_of_bonding": 3, "is_polar": false, "nearest_neighbours_Å": {"Co–H": 1.54, "Yb–H": 2.29}, "neighbours": {"Yb1": "12 H at 2.56 Å", "Yb2": "12 H (3 at 2.29, 6 at 2.33 and 3 at 2.46 Å), 4 Co (3 at 2.83 and 1 at 3.02 Å) and 3 Yb at 3.45 Å [YbH₁₂ cuboctahedron]", "Co": "6 H (3 at 1.54 and 3 at 1.55 Å) and 4 Yb (3 at 2.83 and 1 at 3.02 Å) [CoH₆ octahedron]", "H1": "1 Co at 1.55 Å and 3 Yb (2 at 2.33 and 1 at 2.46 Å)", "H2": "1 Co at 1.54 Å and 3 Yb (1 at 2.29 and 2 at 2.56 Å)"}, "lowest_mixture_of_other_formulas": [{"formula": "Yb2CoH6", "space_group": "Fm-3m", "share_of_atoms": 0.529, "formation_energy_eV_per_atom": -0.593, "structure_is_from": "Alexandria"}, {"formula": "YbCoH4", "space_group": "Cmcm", "share_of_atoms": 0.353, "formation_energy_eV_per_atom": -0.489, "structure_is_by_analogy": true}, {"formula": "H2", "share_of_atoms": 0.118}], "energy_above_that_mixture_meV_per_atom": -28}, "notes_on_the_results": {"notes": ["The values with spin–orbit coupling rest on a further run, with no atom moved and the spins started along c. All the others leave it out. The states vary steeply with energy near the Fermi level, so their average can be far from the density at that level itself.", "The states at the Fermi level are averaged over about 0.1 eV. Its bands overlap so little that this average may be what gives it most of them, so they and the Sommerfeld coefficient are only rough.", "Through its 12 H, Yb1 shares edges with 12 Yb and 6 Co. Through its 12 H, Yb2 shares faces with 3 Yb and 4 Co, edges with 3 Yb, and corners with 6 Yb. Through its 6 H, Co shares faces with 4 Yb, and edges with 3 Yb.", "The relaxed crystal is itself among the listed phases, one built by analogy with a form of Ba₃Ir₂H₁₂.", "The magnetic order is undecided, since the lowest states are too close to rank with confidence. DFT often gives a metal weak moments that the real one lacks, so this one's may not be real.", "Any gap is under 0.05 eV, as the valence and conduction bands touch or nearly do. r²SCAN puts ytterbium's filled 4f states too high, which often closes a gap, and then makes its magnetic order unreliable. In that functional the crystal's electrons nearly fill whole bands, so the real one may well be a semiconductor.", "Its moment on Yb probably comes from its 4f states lying too high, since divalent Yb has none."]}, "run_times": {"relaxation_and_ground_state": ["The learned potential PET-OMat, first guess at the structure, which DFT may not use (17 atoms): 10 s on 4 vCPUs (AMD EPYC).", "r²SCAN single point (17 atoms, 75 k-points, spin-polarised): 2.1 min on 4 vCPUs (Intel Xeon).", "r²SCAN single point, 7 runs (spin-polarised): from 23 s (17 atoms, 288 k-points, light settings) to 2.0 min (34 atoms, 144 k-points, light settings) on 16 vCPUs (Intel Xeon), summing to 8.8 min.", "r²SCAN relaxation, 2 runs (17 atoms, 375 k-points, spin-polarised, 9 steps): 3.7 to 4.0 min each on 16 vCPUs (Intel Xeon).", "r²SCAN single point (17 atoms, 288 k-points, light settings): 18 s on 4 vCPUs (Intel Xeon).", "r²SCAN single point, 5 runs: from 12 s (17 atoms, 756 k-points) to 63 s (34 atoms, 378 k-points, spin-polarised) on 16 vCPUs (Intel Xeon), summing to 3.4 min.", "r²SCAN single point with band energies, 2 runs (17 atoms, 756 k-points, spin-polarised): 62 s (bands at 190 k-points) and 70 s (bands at 18 k-points) on 16 vCPUs (Intel Xeon).", "r²SCAN single point with density of states (17 atoms, 196 k-points, 1,568-point k-mesh for the density of states, spin-polarised): 30 s on 16 vCPUs (Intel Xeon).", "r²SCAN+SOC single point with density of states (17 atoms, 196 k-points, 1,568-point k-mesh for the density of states): 36 s on 16 vCPUs (Intel Xeon).", "Together these used 6.4 vCPU-hours."]}}